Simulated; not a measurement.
{"formula": "TiNb3N4", "space_group": "Pm-3m", "property": "relaxed structure and formation energy", "method": {"name": "r²SCAN", "program": "dft", "known_error": "On compounds other than oxides and halides in our tests, it missed measured formation enthalpies by 0.06 eV per atom and volumes by 1.6% on average. Its competing phases and elements may have used one too. Put on one zero, their energies agreed within 0.13 meV per atom in nine of ten, but about one magnetic run in fifty ended in another state."}, "notes": ["The hull is built from a list of measured and predicted phases of these elements, in the same method. Most of those were relaxed by a learned potential and then loosely by DFT, which in a few left the potential's cell as it was.", "In our tests the cohesive energies of 22 transition metals missed by 0.4 eV per atom on average, and a compound carries its elements' errors in proportion.", "The states at the Fermi level are averaged over about 0.1 eV.", "A label such as N1 counts that element's sites, in the structure's order.", "The formation energy is relative to ω-Ti (lower in r²SCAN than its usual form), bcc Nb and N₂ molecules.", "Our list of phases has no other structure of this formula, so none was compared."], "caution": "Some of these results are doubtful; see the notes after them.", "structure": {"cell": {"a": 4.373}, "sites": [["Ti", "1a", 0, 0, 0], ["Nb", "3c", 0, 0.5, 0.5], ["N", "1b", 0.5, 0.5, 0.5], ["N", "3d", 0.5, 0, 0]], "relaxed_in": "r²SCAN", "before_relaxation": {"source": "an ordered model of a disordered alloy, made by putting other elements into a structure from the Materials Project or the Crystallography Open Database and relaxing it with the learned potential PET-OMat", "space_group": "Pm-3m", "cell": {"a": 4.411}, "sites": [["Ti", "1a", 0, 0, 0], ["Nb", "3c", 0, 0.5, 0.5], ["N", "1b", 0.5, 0.5, 0.5], ["N", "3d", 0.5, 0, 0]]}}, "values": {"formation_energy_eV_per_atom": -1.312, "energy_above_hull_meV_per_atom": 178, "cohesive_energy_eV_per_atom": 6.7, "band_gap_eV": 0.0, "states_at_fermi_level_per_eV_per_atom": 0.46, "unenhanced_sommerfeld_coefficient_mJ_per_K2_per_mol_of_atoms": 1.08, "density_g_per_cm3": 7.6, "volume_Å3_per_atom": 10.46, "magnetic_order": "none", "dimensions_of_bonding": 3, "is_polar": false, "nearest_neighbours_Å": {"Nb–N": 2.19, "Ti–N": 2.19}, "neighbours": {"Ti": "6 N at 2.19 Å and 12 Nb at 3.09 Å [TiN₆ octahedron]", "Nb": "6 N at 2.19 Å, 4 Ti at 3.09 Å and 8 Nb at 3.09 Å [NbN₆ octahedron]", "N1": "6 Nb at 2.19 Å", "N2": "2 Ti at 2.19 Å and 4 Nb at 2.19 Å"}, "lowest_mixture_of_other_formulas": [{"formula": "NbN", "space_group": "P-62m", "share_of_atoms": 0.75, "formation_energy_eV_per_atom": -1.338, "structure_is_by_analogy": true}, {"formula": "TiN", "space_group": "Fm-3m", "share_of_atoms": 0.25, "formation_energy_eV_per_atom": -1.943, "structure_is_from": "the Materials Project"}], "energy_above_that_mixture_meV_per_atom": 178}, "notes_on_the_results": {"notes": ["A learned potential took the relaxation's first steps, and DFT finished it. Its relaxation looked for no distortion of lower symmetry, except any that an order of spins or orbitals brings. A separate calculation of its harmonic phonons, in the same method, gave an imaginary mode. That may mean that the crystal would distort at 0 K, but in a metal or a magnet it can also be only an error of that calculation. These values are for the structure as given.", "No lower state came from starting with parallel or opposed spins. The first, coarse run had moments, which died in the relaxation."]}, "run_times": {"relaxation_and_ground_state": ["The learned potential PET-MAD, first guess at the structure, which DFT may not use (8 atoms): 19 s on 4 vCPUs (AMD EPYC).", "r²SCAN single point, 10 runs: from 3 s (8 atoms, 500 k-points, light settings) to 11 s (16 atoms, 6×6×6 k-mesh, spin-polarised, light settings) on 4 vCPUs (AMD EPYC), summing to 75 s.", "r²SCAN relaxation, 2 runs (8 atoms, 500 k-points, spin-polarised, 4 steps): 10 to 11 s each on 4 vCPUs (AMD EPYC).", "r²SCAN single point with band energies (8 atoms, 9×9×9 k-mesh, bands at 118 k-points): 5 s on 4 vCPUs (AMD EPYC).", "Together these used 8.0 vCPU-minutes."]}}